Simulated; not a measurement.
{"formula": "K2NaCrF6", "space_group": "Fm-3m", "property": "electronic permittivity and Born charges", "method": {"name": "HSE06 perturbation theory, with the ions held, on the structure from r²SCAN+U (U = 1 eV on Cr), in its magnetic order", "program": "dft", "known_error": "In our tests of HSE06 on 15 magnetic insulators, beside four in which it gave no value or didn't finish, the electronic permittivity was typically 6% from the measured one, and no crystal's mean error was much over 10%, except in two compounds of Eu, whose values were 20 and 51% too high."}, "notes": ["The indices and the reflectance, at normal incidence, hold well below the gap and above the vibrations, and the polarisability is by Clausius and Mossotti's relation.", "Tensors have x along a and y in the plane of a and b, and a Born tensor is that of the atom at its site's listed position, with a row for each direction of the field.", "The structure's stability wasn't tested in HSE06.", "The remaining notes are on the crystal's structure and ground state.", "In our tests on five chlorides and bromides, the gap in r²SCAN with a U was up to 1.5 eV too narrow. We have tested no fluoride, whose gap may be several eV too narrow.", "r²SCAN+U can choose the wrong magnetic order, or give one to a crystal that really has none."], "caution": "The crystal's structure or ground state is in some doubt; see the notes after the results.", "values": {"electronic_permittivity": 2.05, "refractive_index": 1.43, "principal_refractive_indices": [1.432, 1.432, 1.432], "birefringence": 0.0, "reflectance_below_the_gap": 0.032, "electronic_polarisability_Å3_per_formula_unit": 8.66, "electronic_permittivity_tensor": [[2.05, 0, 0], [0, 2.05, 0], [0, 0, 2.05]], "born_charges_e": [{"site": "K", "mean": 1.18}, {"site": "Na", "mean": 1.16}, {"site": "Cr", "mean": 2.82}, {"site": "F", "mean": -1.06, "tensor": [[-1.57, 0, 0], [0, -0.8, 0], [0, 0, -0.8]]}]}, "structure": {"cell": {"a": 8.239}, "sites": [["K", "8c", 0.25, 0.25, 0.25], ["Na", "4a", 0, 0, 0], ["Cr", "4b", 0.5, 0.5, 0.5], ["F", "24e", 0.2682, 0, 0]], "relaxed_in": "r²SCAN+U (U = 1 eV on Cr)", "starting_structure": "a measured one from the Crystallography Open Database"}, "ground_state": {"method": "r²SCAN+U", "program": "dft", "energy_above_hull_meV_per_atom": 0, "magnetic_order": "ferromagnetic", "kind_of_order_is_decided_in_this_method": false}, "notes_on_the_results": {"notes": ["The remaining notes are on the crystal's structure and ground state.", "The magnetic order is undecided, since the lowest states are too close to rank with confidence.", "The gap depends on the order: in r²SCAN+U and on the same k-points, another state, with opposed spins and no net moment, has a gap that is 0.07 eV wider."]}, "run_times": {"this_property": ["HSE06 single point (10 atoms, 16 k-points, spin-polarised): 6 s on 16 vCPUs (Intel Xeon).", "HSE06 DFPT permittivity and Born charges with their ground state (10 atoms, 16 k-points, further k-points of its own for the field's response, spin-polarised): 54 s on 16 vCPUs (Intel Xeon).", "Together these used 16 vCPU-minutes."]}}